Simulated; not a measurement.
{"formula": "ScIrGe", "space_group": "Pnma", "property": "surface energy and work function", "of": {"face": "(1 0 1)", "termination": "ScGe, with Sc at 0.17 Å beneath it as cut"}, "method": {"name": "r²SCAN on a slab", "program": "dft", "known_error": "In our r²SCAN tests, work functions were 0.2 eV too low on average and up to 0.7 (37 faces of 16 crystals), and five elements' mean surface energies within 21% of measurement; compounds' are untested."}, "notes": ["The surface stress is rough: in our test on one face of a metal, it went from 0.8 to 1.9 N/m with the mesh and the thickness.", "The cut breaks 14.7 Sc–Ge (2.87 to 2.90 Å), 14.7 Sc–Ir (2.94 to 3.11 Å), 14.7 Sc–Sc (3.37 to 3.50 Å) and 4.9 Ir–Ge (2.52 Å) bonds per nm², for the two new faces together.", "The slab is bare and stoichiometric. A learned potential (PET-OMat) chose its cut and starting positions, from which r²SCAN relaxed it. A reconstruction may have been missed, and no other thickness was tried.", "The values leave out spin–orbit coupling."], "structure": {"cell": {"a": 6.491, "b": 4.131, "c": 7.453}, "sites": [["Sc", "4c", 0.0143, 0.25, 0.1895], ["Ir", "4c", 0.1621, 0.25, 0.5576], ["Ge", "4c", 0.283, 0.25, 0.8785]], "relaxed_in": "r²SCAN", "starting_structure": "a calculated one from the Materials Project", "slab": {"atoms": 36, "thickness_A": 14.7, "surface_cell": {"a": 4.13, "b": 9.88, "gamma": 90.0}}}, "values": {"surface_energy_J_per_m2": 1.6, "work_function_eV": 3.55, "tensile_surface_stress_averaged_over_directions_N_per_m": 0.1, "outer_atoms_move_out_from_slab_middle_A": {"Sc": -0.21, "Ge": 0.03}}, "ground_state": {"method": "r²SCAN", "program": "dft", "energy_above_hull_meV_per_atom": 0, "magnetic_order": "none"}, "run_times": {"this_property": ["The learned potential PET-OMat, first guess at the structure, which DFT may not use (12 atoms): 10 s on 4 vCPUs (Intel Xeon).", "The learned potential PET-OMat, screening and relaxations of candidate slabs, 3 runs (at most 112 atoms): from 53 s (1 face) to 5.0 min (14 faces) on 16 vCPUs (AMD EPYC), summing to 6.8 min.", "r²SCAN relaxation in a fixed cell (36 atoms, 36 k-points, cell with vacuum, 6 steps): 51 s on 16 vCPUs (AMD EPYC).", "r²SCAN single point (36 atoms, 84 k-points, cell with vacuum): 4 s on one H100 GPU.", "r²SCAN single point (12 atoms, 1,176 k-points): 2.5 min on 4 vCPUs (Intel Xeon Platinum 8488C).", "r²SCAN relaxation in a fixed cell, 2 runs (24 atoms, cell with vacuum, 6 steps): 28 s (45 k-points) and 40 s (54 k-points) on 16 vCPUs (AMD EPYC).", "r²SCAN single point, 4 runs: from 19 s (12 atoms, 1,134 k-points) to 38 s (24 atoms, 126 k-points, cell with vacuum) on 16 vCPUs (AMD EPYC), summing to 1.8 min.", "Together these used 3.0 vCPU-hours and 4 s of an H100.", "These runs were for 3 cuts of its faces together."]}}